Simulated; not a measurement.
{"formula": "F", "space_group": "Cmce", "property": "band gap", "method": {"name": "HSE06, without phonons or spin–orbit coupling, but for the values that name the coupling", "program": "dft", "known_error": "In our tests on crystals of molecules or rare-gas atoms, HSE06's gap was 2 to 4.6 eV narrower than our G₀W₀'s and 3.8 narrower than one measured band gap, though 0.3 above one edge of absorption."}, "structure": {"cell": {"a": 4.928, "b": 3.247, "c": 6.503}, "sites": [["F", "8f", 0, 0.0958, 0.0965]], "relaxed_in": "r²SCAN+rVV10", "starting_structure": "a measured one from the Crystallography Open Database"}, "values": {"band_gap_eV": 6.19, "gap_type": "direct", "valence_top_at": "Γ", "conduction_bottom_at": "Γ", "least_direct_gap_eV": 6.19, "band_gap_with_spin_orbit_eV": 6.19}, "ground_state": {"method": "r²SCAN+rVV10", "program": "dft", "energy_above_hull_meV_per_atom": 0, "band_gap_eV": 3.81, "magnetic_order": "none"}, "notes_on_the_results": {"notes": ["Spin–orbit coupling doesn't change the gap in r²SCAN on this structure, and so is taken not to change HSE06's.", "The remaining notes are on the crystal's structure and ground state.", "Its volume ends 19% smaller than in the measured structure from which it began. The calculation leaves out thermal and zero-point expansion.", "The crystal's relaxation began in space group C2/c with 4 atoms in the primitive cell, and ended within 0.03 Å of the higher symmetry of space group Cmce."]}, "run_times": {"this_property": ["HSE06 single point with band energies (4 atoms, 147 k-points, bands at 5 k-points): 6 s on 16 vCPUs (AMD EPYC).", "r²SCAN single point, 2 runs (4 atoms): 4 s (192 k-points) and 7 s (768 k-points) on 4 vCPUs (AMD EPYC).", "r²SCAN single point with band energies, 2 runs (4 atoms, 192 k-points): 5 s (bands at 5 k-points) and 7 s (bands at 287 k-points) on 4 vCPUs (AMD EPYC).", "r²SCAN+SOC single point with band energies (4 atoms, 192 k-points, with a search for the band edges over many further k-points): 8 s on 4 vCPUs (AMD EPYC).", "Together these used 3.7 vCPU-minutes.", "Of these, the runs added for a study of the band edges with spin–orbit coupling (methods run: r²SCAN, r²SCAN+SOC) used 2.1 vCPU-minutes.", "A calculation may also rest on runs that weren't added for it."]}}